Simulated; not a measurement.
{"formula": "SrCoN3", "space_group": "C2/m", "property": "relaxed structure and formation energy", "method": {"name": "r²SCAN", "program": "dft", "known_error": "On compounds other than oxides and halides in our tests, it missed measured formation enthalpies by 0.06 eV per atom and volumes by 1.6% on average. Its competing phases and elements may have used any of our builds. Put on one zero, their energies agreed within 0.13 meV per atom in nine of ten, but about one magnetic run in fifty ended in another state."}, "notes": ["A learned potential took the relaxation's first steps, and DFT finished it. No distortion of lower symmetry was looked for, except any that an order of spins or orbitals brings, so the crystal may be unstable against one.", "The hull is built from a list of measured and predicted phases of these elements, in the same method. Most of those were relaxed by a learned potential and then loosely by DFT, which in a few left the potential's cell as it was.", "In our tests the cohesive energies of 22 transition metals missed by 0.4 eV per atom on average, and a compound carries its elements' errors in proportion.", "A label such as N1 counts that element's sites, in the structure's order.", "Our list of phases has no other structure of this formula, so none was compared.", "Its gap is called direct or indirect in the zone of the magnetic cell, which is twice as large as the crystal's primitive cell and folds its bands.", "r²SCAN can choose the wrong magnetic order, or give one to a crystal that really has none."], "caution": "Some of these results are doubtful; see the notes after them.", "structure": {"cell": {"a": 11.33, "b": 4.002, "c": 7.525, "beta": 103.29}, "sites": [["Sr", "4i", 0.1776, 0, 0.2886], ["Co", "4i", 0.4613, 0, 0.3533], ["N", "4i", 0.3534, 0, 0.971], ["N", "4i", 0.3786, 0, 0.5331], ["N", "4i", 0.3968, 0, 0.127]], "relaxed_in": "r²SCAN", "before_relaxation": {"source": "a calculated one from the Alexandria database", "space_group": "C2/m", "cell": {"a": 11.191, "b": 4.097, "c": 7.558, "beta": 103.39}, "sites": [["Sr", "4i", 0.1717, 0, 0.2878], ["Co", "4i", 0.4625, 0, 0.3521], ["N", "4i", 0.3546, 0, 0.9672], ["N", "4i", 0.3775, 0, 0.5275], ["N", "4i", 0.3978, 0, 0.1248]]}}, "values": {"formation_energy_eV_per_atom": -0.397, "energy_above_hull_meV_per_atom": 0, "cohesive_energy_eV_per_atom": 4.57, "band_gap_eV": 0.52, "gap_is_direct": false, "least_direct_gap_eV": 0.55, "density_g_per_cm3": 3.77, "volume_Å3_per_atom": 16.6, "magnetic_order": "antiferromagnetic", "kind_of_order_is_decided_in_this_method": true, "net_moment_μB_per_formula_unit": 0.0, "dimensions_of_bonding": 3, "is_polar": false, "nearest_neighbours_Å": {"N–N": 1.16, "Co–N": 1.69, "Sr–N": 2.57}, "neighbours": {"Sr": "6 N at 2.57 to 3.01 Å [distorted SrN₆ trigonal prism; 1 more N at 3.44 Å]", "Co": "3 N (1 at 1.69, 1 at 1.81 and 1 at 1.82 Å) and 1 Co at 2.18 Å [CoN₃ trigonal plane]", "N1": "1 N at 1.16 Å and 2 Sr at 2.76 Å", "N2": "2 Co at 1.81 and 1.82 Å (74° apart) and 3 Sr (2 at 2.57 and 1 at 2.58 Å)", "N3": "1 N at 1.16 Å, 1 Co at 1.69 Å (N–N–Co 179°) and 1 Sr at 3.01 Å"}, "shortest_distances_of_other_pairs_Å": {"Sr–Co": 3.14, "Sr–Sr": 3.8}, "lowest_mixture_of_other_formulas": [{"formula": "SrN2", "space_group": "I4/mmm", "share_of_atoms": 0.6, "formation_energy_eV_per_atom": -0.654, "structure_is_from": "the Materials Project"}, {"formula": "N2", "space_group": "Pa-3", "share_of_atoms": 0.2, "formation_energy_eV_per_atom": -0.016, "structure_is_from": "the Materials Project"}, {"formula": "Co", "share_of_atoms": 0.2}], "energy_above_that_mixture_meV_per_atom": -1}, "notes_on_the_results": {"notes": ["Through its 6 N, Sr shares edges with 4 Sr and 1 Co, and corners with 5 Co. Through its 3 N, Co shares edges with 1 Sr and 1 Co, and corners with 5 Sr.", "The formation energy is relative to fcc Sr (ferromagnetic in r²SCAN, unlike the real metal; the moments lower that metal by about 8 meV per Sr atom), ferromagnetic fcc Co (lower in r²SCAN than its usual form) and N₂ molecules.", "The relaxed crystal is itself among the listed phases, one from Alexandria.", "Without a U, the gap in r²SCAN of a compound with moments on an open d shell can be several times too narrow."]}, "run_times": {"relaxation_and_ground_state": ["The learned potential PET-OMat, first guess at the structure, which DFT may not use (10 atoms): 11 s on 4 vCPUs (AMD EPYC).", "r²SCAN single point, 3 runs (10 atoms): from 7 s (200 k-points, light settings) to 18 s (60 k-points, spin-polarised) on 4 vCPUs (AMD EPYC), summing to 35 s.", "r²SCAN single point, 43 runs (spin-polarised): from 6 s (10 atoms, 240 k-points, light settings) to 36 s (20 atoms, 320 k-points) on 16 vCPUs (AMD EPYC), summing to 9.4 min.", "r²SCAN relaxation, 11 runs: from 9 s (10 atoms, 120 k-points, spin-polarised, 2 steps) to 86 s (20 atoms, 140 k-points, spin-polarised, 9 steps) on 16 vCPUs (AMD EPYC), summing to 4.5 min.", "r²SCAN single point (10 atoms, 60 k-points, spin-polarised): 12 s on 4 vCPUs (AMD EPYC).", "r²SCAN relaxation (10 atoms, 225 k-points, spin-polarised, 8 steps): 21 s on 16 vCPUs (AMD EPYC).", "r²SCAN single point with band energies, 2 runs (20 atoms, 140 k-points, spin-polarised): 29 s (bands at 52 k-points) and 52 s (bands at 227 k-points) on 16 vCPUs (AMD EPYC).", "Together these used 4.2 vCPU-hours."]}}